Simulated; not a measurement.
{"formula": "Mg8RhSn2", "space_group": "Immm", "property": "relaxed structure and formation energy", "method": {"name": "r²SCAN", "program": "dft", "known_error": "On alloys and other crystals with few anions or none in our tests, it missed measured formation enthalpies by 0.05 eV per atom and volumes by 1.5% on average. Its competing phases and elements may have used any of our builds. Put on one zero, their energies agreed within 0.13 meV per atom in nine of ten, but about one magnetic run in fifty ended in another state."}, "notes": ["The values with spin–orbit coupling rest on a further run, with no atom moved. All the others leave it out.", "The hull is built from a list of measured and predicted phases of these elements, in the same method. Most of those were relaxed by a learned potential and then loosely by DFT, which in a few left the potential's cell as it was.", "In our tests the cohesive energies of 22 transition metals missed by 0.4 eV per atom on average, and a compound carries its elements' errors in proportion.", "The states at the Fermi level are averaged over about 0.1 eV.", "A label such as Mg1 counts that element's sites, in the structure's order.", "The formation energy is relative to hcp Mg, fcc Rh and grey Sn.", "r²SCAN puts grey tin, the reference for Sn, about 0.1 eV per atom too far below white tin, the metal (against the real difference in Mehl et al., arXiv:2010.07168). So a metal's formation energy can be about 0.1 eV too high for each Sn atom, as our fit to measured intermetallics also finds, with a wide scatter. That changes its energy above the hull only where elemental Sn is a competing phase."], "values": {"formation_energy_eV_per_atom": -0.222, "energy_above_hull_meV_per_atom": 54, "cohesive_energy_eV_per_atom": 2.55, "band_gap_eV": 0.0, "states_at_fermi_level_per_eV_per_atom": 0.33, "unenhanced_sommerfeld_coefficient_mJ_per_K2_per_mol_of_atoms": 0.77, "density_g_per_cm3": 3.8, "volume_Å3_per_atom": 21.24, "magnetic_order": "none", "formation_energy_with_spin_orbit_eV_per_atom": -0.221, "band_gap_with_spin_orbit_eV": 0.0, "states_at_fermi_level_with_spin_orbit_per_eV_per_atom": 0.32, "dimensions_of_bonding": 3, "is_polar": false, "nearest_neighbours_Å": {"Mg–Rh": 2.59, "Mg–Mg": 2.97, "Mg–Sn": 2.98}, "neighbours": {"Mg1": "2 Rh at 2.84 Å, 7 Mg (2 at 2.97, 4 at 3.05 and 1 at 3.11 Å) and 2 Sn at 3.18 Å", "Mg2": "8 Mg (2 at 2.97, 4 at 3.02 and 2 at 3.21 Å) and 4 Sn (2 at 3.15 and 2 at 3.42 Å)", "Mg3": "1 Rh at 2.59 Å, 3 Sn (2 at 2.98 and 1 at 3.22 Å) and 6 Mg at 3.02 to 3.33 Å", "Rh": "8 Mg (4 at 2.59 and 4 at 2.84 Å) [distorted cube]", "Sn": "12 Mg at 2.98 to 3.42 Å [anticuboctahedron]"}, "lowest_mixture_of_other_formulas": [{"formula": "Mg2Sn", "space_group": "Fm-3m", "share_of_atoms": 0.446, "formation_energy_eV_per_atom": -0.26, "structure_is_from": "the Materials Project"}, {"formula": "Mg44Rh7", "space_group": "F-43m", "share_of_atoms": 0.421, "formation_energy_eV_per_atom": -0.228, "structure_is_from": "the Materials Project"}, {"formula": "Mg2RhSn", "space_group": "P6_3/mmc", "share_of_atoms": 0.132, "formation_energy_eV_per_atom": -0.479, "structure_is_from": "OQMD"}], "energy_above_that_mixture_meV_per_atom": 54}, "structure": {"cell": {"a": 4.756, "b": 6.833, "c": 14.373}, "sites": [["Mg", "4g", 0, 0.2279, 0], ["Mg", "4i", 0, 0, 0.1762], ["Mg", "8l", 0, 0.2434, 0.3674], ["Rh", "2b", 0, 0.5, 0.5], ["Sn", "4j", 0.5, 0, 0.3205]], "relaxed_in": "r²SCAN", "before_relaxation": {"source": "a calculated one from the Alexandria database", "space_group": "C2/m", "cell": {"a": 15.905, "b": 4.811, "c": 6.85, "beta": 114.57}, "sites": [["Mg", "4i", 0.1191, 0, 0.3989], ["Mg", "4i", 0.1413, 0, 0.8967], ["Mg", "4i", 0.3217, 0, 0.7944], ["Mg", "4i", 0.492, 0, 0.2174], ["Rh", "2a", 0, 0, 0], ["Sn", "4i", 0.3189, 0, 0.3219]]}}, "notes_on_the_results": {"notes": ["DFT reaches this structure both by itself and after a learned potential has taken the relaxation's first steps. No distortion of lower symmetry was looked for, except any that an order of spins or orbitals brings, so the crystal may be unstable against one.", "The crystal's relaxation began in space group C2/m with 11 atoms in the primitive cell, and ended within 0.03 Å of the higher symmetry of space group Immm.", "No other structure of this formula was found to lie lower.", "No moments survive from a start with parallel spins."]}, "run_times": {"relaxation_and_ground_state": ["The learned potential PET-MAD, first guess at the structure, which DFT may not use (11 atoms): 11 s on 4 vCPUs (AMD EPYC).", "r²SCAN single point, 3 runs (11 atoms): from 10 s (135 k-points, light settings) to 19 s (50 k-points, spin-polarised) on 4 vCPUs (AMD EPYC), summing to 47 s.", "r²SCAN single point (11 atoms, 135 k-points, spin-polarised, light settings): 9 s on 16 vCPUs (AMD EPYC).", "r²SCAN relaxation, 4 runs (11 atoms): from 9 s (64 k-points, 6 steps) to 16 s (160 k-points, 7 steps) on 16 vCPUs (AMD EPYC), summing to 52 s.", "r²SCAN single point with band energies (11 atoms, 192 k-points, bands at 278 k-points): 11 s on 16 vCPUs (AMD EPYC).", "r²SCAN single point with density of states (11 atoms, 72 k-points, 576-point k-mesh for the density of states): 11 s on 16 vCPUs (AMD EPYC).", "r²SCAN+SOC single point with density of states (11 atoms, 72 k-points, 576-point k-mesh for the density of states): 34 s on 16 vCPUs (AMD EPYC).", "Together these used 35 vCPU-minutes."]}}